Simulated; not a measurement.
{"formula": "Ta2O5", "space_group": "C2/c", "property": "point defect", "of": {"defect": "O vacancy", "site": ["O", "8f", 0.1103, 0.4452, 0.975]}, "method": {"name": "DD-RSH-CAM supercell at one k-point, with the atoms relaxed from where r²SCAN left them after a search in PBEsol, and corrected for its size, with r²SCAN's changes of energy in a larger supercell of 168 atoms", "program": "VASP 6.6.1, with our DFT code for the band gap and the permittivities, and pydefect 0.10.1 for the correction", "known_error": "Seven anion vacancies' levels were 0.2 eV from measured ones on average; those tests had no larger supercell and no relaxation in the hybrid."}, "notes": ["VASP then relaxed the perfect cell and four of the defect's structures in DD-RSH-CAM, on the same lattice. The perfect cell's atoms moved by up to 0.07 Å, which gained 0.40 eV, and the defect's structures were given the same moves beforehand. The valence-band top is the perfect cell's highest level, moved by r²SCAN's step from its k-point to the true top. The gap of 5.71 eV is DD-RSH-CAM's by our DFT code on r²SCAN's structure, plus the 0.03 eV by which relaxing widened it at the cell's k-point. These values leave out spin–orbit coupling, which narrows the ground state's gap by 0.04 eV. DD-RSH-CAM's share of exact exchange falls from 100% at short range to 20% at long range, which is the inverse of the crystal's electronic permittivity, and is half way between at 0.3 Å. Where a band edge is made of d levels whose shell isn't full, DD-RSH-CAM's gap can be far too wide: by 1 to 3 eV in the monoxides from MnO to NiO (Liu et al., 2020, J. Phys.: Condens. Matter 32, 015502). In our tests it is 0.7 eV too wide in TiO₂, whose shell is empty, and in LiCoO₂, whose cobalt has no moment, it is 6.5 eV where HSE06 gives 4.2.", "An element's sites are numbered in the order in which the structure lists them.", "The remaining notes are on the crystal's structure and ground state.", "In a wide-gap oxide of Ti, V, Nb, Ta, Mo or W, the gap in r²SCAN is typically 0 to 15% below the measured edge of absorption, by our tests."], "caution": "Some of these results are doubtful; see the notes after them.", "structure": {"cell": {"a": 12.82, "b": 4.867, "c": 5.534, "beta": 103.83}, "sites": [["Ta", "8f", 0.1403, 0.2463, 0.2653], ["O", "4e", 0, 0.1032, 0.25], ["O", "8f", 0.1103, 0.4452, 0.975], ["O", "8f", 0.2049, 0.0707, 0.6276]], "relaxed_in": "r²SCAN", "starting_structure": "a calculated one from the Open Quantum Materials Database"}, "values": {"host_band_gap_eV": 5.71, "stable_charges": [2, 1, 0], "further_charges_may_be_stable": true, "transition_levels": [{"charges": "+2/+1", "above_valence_band_eV": 4.59, "below_conduction_band_eV": 1.12}, {"charges": "+1/0", "above_valence_band_eV": 5.16, "below_conduction_band_eV": 0.55}], "capture_of_a_carrier": {"charge_before": 1, "captures": "hole", "zero_phonon_line_eV": 4.59, "relaxation_energy_eV": 1.18, "mean_phonon_energy_meV": 76, "huang_rhys_factor": 15.4, "classical_barrier_to_nonradiative_capture_eV": 2.48, "emission_peak_if_radiative_eV": 3.42, "emission_width_at_300_K_eV": 0.74}}, "ground_state": {"method": "r²SCAN", "program": "our DFT code", "energy_above_hull_meV_per_atom": 0, "magnetic_order": "none"}, "notes_on_the_results": {"notes": ["Charges from +2 to 0 were calculated, in a supercell of 70 atoms whose images lie 9.7 Å apart. There, at one mean-value k-point, away from Γ, VASP relaxed 23 defect structures with PBEsol, and then, with r²SCAN, the best at each charge that the defect held. A relaxation stops, often at its first step in the second functional, once it is predicted to gain under 4 meV more in the first or 8 meV in the second, and that gain is counted. One that runs out of steps may have up to 50 meV left. The size correction (after Kumagai and Oba) uses a static permittivity of 20 to 47 by axis. Each of three sites of O had its own search through the charges. The numbers here are for the site O2, on which the defect costs least in r²SCAN, to within 0.1 eV, in mid-gap.", "With r²SCAN, VASP also relaxed the states that are stable or nearly so in a larger supercell, of 168 atoms whose images lie 12.8 Å apart, and corrected them likewise. That changed their energies by +0.05 eV at +2, −0.02 eV at +1 and +0.02 eV at 0. DD-RSH-CAM wasn't run in that cell, and its energies at those charges are given the same changes.", "As the Fermi level rises through the gap, the defect's charge goes from +2 to +1, then 0. (+2/+1) lies 4.59 eV above the valence-band top and 1.12 eV below the conduction-band bottom. (+1/0) lies 5.16 eV above the valence-band top and 0.55 eV below the conduction-band bottom.", "Counting from the valence-band top, the study from r²SCAN's energies, in HSE06's gap of 4.7 eV, has (+2/+1) at 3.84 eV; (+1/0) unsettled at 4.33 eV. That puts (+2/+1) 0.86 eV below HSE06's conduction-band bottom. That study's energy at a charge of +1 isn't plain r²SCAN's, whose self-interaction tends to spread a carrier. The trapped electron's energy is taken from its orbital, as calculated in the same structure without that carrier.", "At a charge of +2, its 2 nearest Ta (at first 1.82 to 1.98 Å away) move by 0.2 to 0.4 Å outwards. At a charge of +1, with one unpaired electron and 75% of the atoms' spin on one Ta, its 2 nearest Ta (at first 1.82 to 1.98 Å away) move about 0.25 Å outwards. At a charge of 0, its 2 nearest Ta (at first 1.82 to 1.98 Å away) move about 0.15 Å inwards.", "The defect's own relaxation in DD-RSH-CAM gained 0.02 eV at +2, 0.09 eV at +1 and 0.02 eV at 0. With self-interaction taken out, the study in r²SCAN traps an electron 0.86 eV from the conduction-band bottom, at a charge of +1. Methods can differ by half an eV or more on such a carrier, even on one structure.", "At a charge of +1 the defect can capture a hole from the valence-band top, which frees 4.59 eV. The atoms then move, by 3.5 amu^½ Å in mass-weighted distance, and give 1.18 eV to phonons, so the emission peaks at 3.42 eV. Of that relaxation, 0.35 eV is the correction for the cell's size, mostly for the ions' polarisation beyond it. The motion and its forces are only those within the cell. By the forces that set off that motion, the phonons' mean energy is 76 meV, and so the Huang–Rhys factor is 15. That makes the band 0.71 eV wide at half its height in the cold, and 0.74 eV at 300 K. The two states' parabolas cross 2.5 eV up, which is the classical barrier to capture without light. Any error in DD-RSH-CAM's gap passes into these energies. Stiff modes rule the phonons' mean energy, so the Huang–Rhys factor is a lower bound. This hybrid's light wasn't checked against measurement.", "No run was made at a negative charge, since the search stops where PBEsol shows no level of the defect's own for more electrons, so such a state isn't ruled out.", "The levels on the other sites are only for information, and are from r²SCAN's energies in the first supercell, counted from HSE06's valence-band top. On O3 it costs 0.65 eV more in mid-gap, and has (+2/+1) at 3.84 eV; (+1/0) at 3.95 eV; (0/−2) unsettled at 4.39 eV. On O1 it costs 0.82 eV more in mid-gap, and has (+2/+1) at 3.75 eV; (+1/0) at 3.80 eV. Another site is within 0.1 eV of the cheapest somewhere in the gap, and its acceptor and deepest levels may differ from the reported site's by over 0.25 eV, so the real crystal may have both sites' levels. So a lower state on another site may have been missed."]}, "run_times": {"this_property": ["Our DFT code, r²SCAN DFPT permittivity and Born charges with their ground state (14 atoms, 60 k-points, 60-point k-mesh for the density and further k-points of its own for the field's response): 9 s on 16 vCPUs (Intel Xeon).", "Our DFT code, RPA@r²SCAN dielectric matrix at one q-point with its ground state (14 atoms, 6 k-points, 699 empty bands, 150 eV screening cutoff): 12 s on 16 vCPUs (AMD EPYC).", "Our DFT code, DD-RSH-CAM single point (14 atoms, 36 k-points): 28 s on 16 vCPUs (AMD EPYC).", "Our DFT code, DD-RSH-CAM's screened stand-in single point with band energies (14 atoms, 36 k-points, bands at 7 k-points): 66 s on 16 vCPUs (AMD EPYC).", "Our DFT code, r²SCAN single point (14 atoms, 60 k-points): 4 s on 4 vCPUs (AMD EPYC).", "Our DFT code, HSE06 single point with band energies (14 atoms, 36 k-points, bands at 7 k-points): 61 s on 16 vCPUs (AMD EPYC).", "Our DFT code, r²SCAN single point with band energies (14 atoms, 120 k-points, bands at 4 k-points): 8 s on 4 vCPUs (AMD EPYC).", "Our DFT code, r²SCAN DFPT Γ-point phonons, permittivity and Born charges with their ground state (14 atoms, 60 k-points, 60-point k-mesh for the density and further k-points of its own for the field's response): 23 s on 16 vCPUs (AMD EPYC).", "pydefect, finite-size charge corrections, 36 runs: 1 to 6 s each on 4 vCPUs, summing to 83 s.", "Its runs, timed or not, include those on the perfect crystal, and the semilocal search for the defect's structures."]}}